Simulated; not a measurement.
{"formula": "K2SrCeO4", "space_group": "P2/m", "property": "effective masses", "method": {"name": "r²SCAN without spin–orbit coupling or phonons, as the bare bands' conductivity masses, averaged over each edge's carriers at 300 K", "program": "The DFT code and BoltzTraP2 26.3.1"}, "notes": ["A carrier's mass is the harmonic mean over directions.", "The distance to the next band is the least at one k-point, among the states within 0.1 eV of the edge.", "A density-of-states mass gives the effective density of states at 300 K, and can lie under the conductivity mass where a band isn't parabolic.", "Values are capped at 50 mₑ. A heavier mass is only rough, and the interpolation's noise can make it far too light.", "Coordinates of k are in the reciprocal axes of the conventional cell.", "The remaining notes are on the crystal's structure and ground state.", "The gap in r²SCAN is typically 20 to 30% too narrow, by our tests."], "caution": "Some of these results are doubtful; see the notes after them.", "structure": {"cell": {"a": 6.274, "b": 3.636, "c": 6.526, "beta": 108.79}, "sites": [["K", "1a", 0, 0, 0], ["K", "1e", 0.5, 0.5, 0], ["Sr", "1f", 0, 0.5, 0.5], ["Ce", "1g", 0.5, 0, 0.5], ["O", "2m", 0.2675, 0, 0.6892], ["O", "2n", 0.289, 0.5, 0.3065]], "relaxed_in": "r²SCAN", "starting_structure": "a calculated one from the Alexandria database"}, "values": {"electron_mass_mₑ": 34, "electron_masses_by_direction_mₑ": {"along b": 13, "at 14° from [10−1]": "over 50", "at 12° from [101]": "over 50"}, "electron_density_of_states_mass_mₑ": 22, "effective_density_of_conduction_states_at_300_K_per_cm3": 2.5e+21, "conduction_bottom_at": "zone-boundary point k = (0.5, 0, −0.5)", "distance_to_the_next_conduction_band_eV": 0.07, "hole_mass_mₑ": 3.7, "hole_masses_by_direction_mₑ": {"at 10° from [10−1]": 1.5, "along b": 13, "at 8° from [101]": 15}, "hole_density_of_states_mass_mₑ": 7.5, "effective_density_of_valence_states_at_300_K_per_cm3": 5.2e+20, "valence_top_at": "Γ", "distance_to_the_next_valence_band_eV": 0.15}, "ground_state": {"method": "r²SCAN", "program": "dft", "energy_above_hull_meV_per_atom": 0, "magnetic_order": "none"}, "notes_on_the_results": {"notes": ["Electrons, whose edge lies at the zone-boundary point k = (0.5, 0, −0.5): 12.6 mₑ along b, 200 at 14° from [10−1] and 310 at 12° from [101], with a harmonic mean of 34.3. Their density-of-states mass, with all bands and valleys, is 21.5 mₑ. At the edge's own wavevector, the next band lies 0.18 eV higher. Among the states within 0.1 eV of the edge, that vertical distance falls to about 0.07 eV.", "HSE06 puts the conduction bottom at zone-boundary point k = (0, 0.5, 0.5), so the electrons' masses may differ from these.", "HSE06 puts the valence top at zone-boundary point k = (0.5, 0.5, −0.5), so the holes' masses may differ from these.", "The conduction band may be cerium's 4f, which r²SCAN misplaces."], "on_the_method": {"known_error": "We have no test on bands as narrow as its electrons' and holes', whose masses depend strongly on the functional, and whose real carriers often hop as small polarons."}}, "run_times": {"this_property": ["r²SCAN single point with band energies (8 atoms, 60 k-points, bands at 113 k-points): 14 s on 4 vCPUs (Intel Xeon).", "r²SCAN single point with band energies, 4 runs (8 atoms, 60 k-points): from 8 s (bands at 297 k-points) to 15 s (bands at 261 k-points) on 16 vCPUs (Intel Xeon), summing to 47 s.", "BoltzTraP2, band interpolation and Boltzmann transport (8 atoms, 7 bands, 631 irreducible k-points): 9 s on 4 vCPUs (Intel Xeon).", "Together these used 14 vCPU-minutes."]}}